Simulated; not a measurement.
{"formula": "ZnP4", "space_group": "P2_1/c", "property": "band gap", "method": {"name": "HSE06, without phonons or spin–orbit coupling, but for the values that name the coupling", "program": "dft", "known_error": "In our tests on 27 semiconductors to which it gave under 1 eV, HSE06 missed the measured gap by 0.2 eV on average."}, "notes": ["HSE06's band edges were sought on its k-mesh, at points where the ground state's bands lie at or near their edges, and where its own levels pointed to a narrower gap. So a place that symmetry doesn't fix is usually taken from those bands, and is only rough.", "Coordinates of k are in the reciprocal axes of the conventional cell."], "structure": {"cell": {"a": 5.027, "b": 5.023, "c": 7.404, "beta": 100.59}, "sites": [["Zn", "2a", 0, 0, 0], ["P", "4e", 0.2398, 0.2088, 0.7466], ["P", "4e", 0.3947, 0.6141, 0.0965]], "relaxed_in": "r²SCAN", "starting_structure": "a calculated one from the Alexandria database"}, "values": {"band_gap_eV": 0.69, "gap_type": "indirect", "valence_top_at": "Γ", "conduction_bottom_at": "near k = (0.09, 0, −0.17)", "least_direct_gap_eV": 0.85, "least_direct_gap_at": "Γ", "band_gap_with_spin_orbit_eV": 0.69}, "ground_state": {"method": "r²SCAN", "program": "dft", "energy_above_hull_meV_per_atom": 57, "band_gap_eV": 0.29, "magnetic_order": "none"}, "notes_on_the_results": {"notes": ["At their nearest, the two edges' k-points lie 0.17 Å⁻¹ apart.", "Spin–orbit coupling doesn't change the gap in r²SCAN on this structure, and so is taken not to change HSE06's."]}, "run_times": {"this_property": ["HSE06 single point with band energies, 2 runs (10 atoms, 90 k-points): 15 s (bands at 5 k-points) and 16 s (bands at 2 k-points) on 16 vCPUs (AMD EPYC).", "r²SCAN+SOC single point with band energies (10 atoms, 90 k-points, with a search for the band edges over many further k-points): 7 s on 16 vCPUs (AMD EPYC).", "Together these used 10 vCPU-minutes.", "Of these, the runs added for a study of the band edges with spin–orbit coupling (methods run: r²SCAN+SOC) used 1.9 vCPU-minutes.", "A calculation may also rest on runs that weren't added for it."]}}